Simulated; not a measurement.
{"formula": "C12H17AlK4O18", "space_group": "P-1", "property": "electric field gradients and quadrupole couplings", "method": {"name": "r²SCAN+rVV10", "program": "dft", "known_error": "In our tests on 74 crystals, 83 quadrupole couplings of various elements lay typically 10% from the measured ones, and within 25% four times in five, though small ones can be far off."}, "notes": ["The gradients are for atoms at rest. Vzz is the tensor's principal value of largest size. A coupling is the size of eQVzz/h, for the isotope's tabulated quadrupole moment Q (Stone, IAEA, INDC(NDS)-0833, 2021). A site's number counts its element's sites in the structure's order.", "Our tests had no ²H. Where water or a CH₃, NH₃ or NH₄ group turns, a measured coupling is an average, and can be far smaller.", "The remaining notes are on the crystal's structure and ground state.", "The gap in r²SCAN+rVV10 is typically 20 to 30% too narrow, by our tests."], "caution": "Some of these results are doubtful; see the notes after them.", "values": {"sites": {"K1": {"Vzz_1e21_V_per_m2": -1.22, "asymmetry": 0.86, "isotope": "39K", "quadrupole_coupling_size_MHz": 1.77, "highest_NQR_line_MHz": 0.991}, "K2": {"Vzz_1e21_V_per_m2": 1.44, "asymmetry": 0.7, "isotope": "39K", "quadrupole_coupling_size_MHz": 2.1, "highest_NQR_line_MHz": 1.13}, "Al": {"Vzz_1e21_V_per_m2": -3.03, "asymmetry": 0.37, "Vzz_axis": "towards a neighbouring O", "isotope": "27Al", "quadrupole_coupling_size_MHz": 10.7, "highest_NQR_line_MHz": 3.14}, "H1": {"Vzz_1e21_V_per_m2": 0.29, "asymmetry": 0.79, "isotope": "2H", "quadrupole_coupling_size_MHz": 0.02, "highest_NQR_line_MHz": 0.019}, "H2": {"Vzz_1e21_V_per_m2": 2.74, "asymmetry": 0.05, "isotope": "2H", "quadrupole_coupling_size_MHz": 0.189, "highest_NQR_line_MHz": 0.144}, "H3": {"Vzz_1e21_V_per_m2": 2.72, "asymmetry": 0.04, "isotope": "2H", "quadrupole_coupling_size_MHz": 0.188, "highest_NQR_line_MHz": 0.143}, "H4": {"Vzz_1e21_V_per_m2": 2.7, "asymmetry": 0.02, "isotope": "2H", "quadrupole_coupling_size_MHz": 0.187, "highest_NQR_line_MHz": 0.141}, "H5": {"Vzz_1e21_V_per_m2": 4.07, "asymmetry": 0.11, "isotope": "2H", "quadrupole_coupling_size_MHz": 0.281, "highest_NQR_line_MHz": 0.219}, "H6": {"Vzz_1e21_V_per_m2": 3.72, "asymmetry": 0.11, "isotope": "2H", "quadrupole_coupling_size_MHz": 0.257, "highest_NQR_line_MHz": 0.2}, "H7": {"Vzz_1e21_V_per_m2": 3.65, "asymmetry": 0.12, "isotope": "2H", "quadrupole_coupling_size_MHz": 0.252, "highest_NQR_line_MHz": 0.197}, "H8": {"Vzz_1e21_V_per_m2": 2.69, "asymmetry": 0.12, "isotope": "2H", "quadrupole_coupling_size_MHz": 0.186, "highest_NQR_line_MHz": 0.145}, "H9": {"Vzz_1e21_V_per_m2": 2.79, "asymmetry": 0.03, "isotope": "2H", "quadrupole_coupling_size_MHz": 0.193, "highest_NQR_line_MHz": 0.146}, "C1": {"Vzz_1e21_V_per_m2": 3.93, "asymmetry": 0.46}, "C2": {"Vzz_1e21_V_per_m2": 4.23, "asymmetry": 0.49}, "C3": {"Vzz_1e21_V_per_m2": -0.87, "asymmetry": 0.66}, "C4": {"Vzz_1e21_V_per_m2": 2.32, "asymmetry": 0.22}, "C5": {"Vzz_1e21_V_per_m2": -0.84, "asymmetry": 0.5}, "C6": {"Vzz_1e21_V_per_m2": 4.16, "asymmetry": 0.56}, "O1": {"Vzz_1e21_V_per_m2": 11.2, "asymmetry": 0.93, "isotope": "17O", "quadrupole_coupling_size_MHz": 6.94, "highest_NQR_line_MHz": 1.86}, "O2": {"Vzz_1e21_V_per_m2": -13.9, "asymmetry": 0.28, "isotope": "17O", "quadrupole_coupling_size_MHz": 8.62, "highest_NQR_line_MHz": 2.55}, "O3": {"Vzz_1e21_V_per_m2": -13.5, "asymmetry": 0.35, "isotope": "17O", "quadrupole_coupling_size_MHz": 8.34, "highest_NQR_line_MHz": 2.44}, "O4": {"Vzz_1e21_V_per_m2": 10.2, "asymmetry": 0.99, "isotope": "17O", "quadrupole_coupling_size_MHz": 6.3, "highest_NQR_line_MHz": 1.67}, "O5": {"Vzz_1e21_V_per_m2": 16.0, "asymmetry": 0.36, "isotope": "17O", "quadrupole_coupling_size_MHz": 9.91, "highest_NQR_line_MHz": 2.9}, "O6": {"Vzz_1e21_V_per_m2": -14.1, "asymmetry": 0.25, "isotope": "17O", "quadrupole_coupling_size_MHz": 8.72, "highest_NQR_line_MHz": 2.59}, "O7": {"Vzz_1e21_V_per_m2": -14.2, "asymmetry": 0.83, "isotope": "17O", "quadrupole_coupling_size_MHz": 8.77, "highest_NQR_line_MHz": 2.38}, "O8": {"Vzz_1e21_V_per_m2": -12.3, "asymmetry": 0.87, "isotope": "17O", "quadrupole_coupling_size_MHz": 7.64, "highest_NQR_line_MHz": 2.06}, "O9": {"Vzz_1e21_V_per_m2": 10.4, "asymmetry": 0.73, "isotope": "17O", "quadrupole_coupling_size_MHz": 6.45, "highest_NQR_line_MHz": 1.78}}}, "structure": {"cell": {"a": 7.206, "b": 9.246, "c": 9.442, "alpha": 64.2, "beta": 70.52, "gamma": 70.3}, "sites": [["K", "2i", 0.0478, 0.493, 0.2328], ["K", "2i", 0.4847, 0.2399, 0.9364], ["Al", "1a", 0, 0, 0], ["H", "1e", 0.5, 0.5, 0], ["H", "2i", 0.0619, 0.078, 0.5156], ["H", "2i", 0.253, 0.1213, 0.5553], ["H", "2i", 0.2408, 0.7606, 0.602], ["H", "2i", 0.3351, 0.4701, 0.5328], ["H", "2i", 0.36, 1.0163, 0.2734], ["H", "2i", 0.4315, 0.2885, 0.6342], ["H", "2i", 0.4033, 0.0201, 0.7803], ["H", "2i", 0.4403, 0.8278, 0.6108], ["C", "2i", 0.0417, 0.7833, 0.3311], ["C", "2i", 0.0562, 0.1388, 0.1703], ["C", "2i", 0.1096, 0.0817, 0.6117], ["C", "2i", 0.1485, 0.9128, 0.7465], ["C", "2i", 0.3026, 0.7832, 0.6798], ["C", "2i", 0.3429, 0.6284, 0.8235], ["O", "2i", 0.093, 0.8091, 0.1791], ["O", "2i", 0.109, 0.6516, 0.4328], ["O", "2i", 0.1382, 0.1804, 0.2386], ["O", "2i", 0.1374, 0.1225, 0.0331], ["O", "2i", 0.2186, 0.9265, 0.861], ["O", "2i", 0.2098, 0.5503, 0.9073], ["O", "2i", 0.3549, 0.396, 0.6397], ["O", "2i", 0.4783, 0.9288, 0.2601], ["O", "2i", 0.4826, 0.4117, 0.1411]], "relaxed_in": "r²SCAN+rVV10", "starting_structure": "a measured one from the Crystallography Open Database"}, "ground_state": {"method": "r²SCAN+rVV10", "program": "dft", "energy_above_hull_meV_per_atom": 90, "magnetic_order": "none"}, "notes_on_the_results": {"notes": ["By Löwdin's projections, Al's p orbital along the axis of Vzz holds 0.41 electrons, and the two across it 0.41 each on average. These counts move charge from anions to cations, so they compare only between sites with like neighbours, and to about 0.03 electron. In our tests an imbalance of under 0.2 electron followed the gradient poorly.", "Where the asymmetry is near 1, Vzz's sign and axis say little."]}, "run_times": {"this_property": ["r²SCAN+rVV10 single point with electric field gradients (52 atoms, 80 k-points): 22 s on 16 vCPUs (AMD EPYC).", "r²SCAN+rVV10 single point (52 atoms, 80 k-points): 54 s on 16 vCPUs (AMD EPYC).", "Together these used 20 vCPU-minutes."]}}